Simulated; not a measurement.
{"formula": "Sr2Ag2TeSF2", "space_group": "P4mm", "property": "effective masses", "method": {"name": "r²SCAN without spin–orbit coupling or phonons, as the bare bands' conductivity masses, averaged over each edge's carriers at 300 K", "program": "The DFT code and BoltzTraP2 26.3.1", "known_error": "In our tests against HSE06 with spin–orbit coupling, r²SCAN's mean masses were 8% off for the electrons of 12 semiconductors and 13% off for the holes of nine, which were mostly too light."}, "notes": ["A carrier's mass is the harmonic mean over directions.", "The distance to the next band is the least at one k-point, among the states within 0.1 eV of the edge.", "Spin–orbit coupling on its heavy atoms can change the masses markedly.", "Spin–orbit coupling splits a degenerate valence top, and can make the holes' density-of-states mass lighter.", "Values are capped at 50 mₑ. A heavier mass is only rough, and the interpolation's noise can make it far too light.", "The remaining notes are on the crystal's structure and ground state.", "r²SCAN puts Cu's and Ag's filled d levels too high, so such a compound's gap is typically 0.6 to 1.1 eV too narrow, and can close.", "With spin–orbit coupling a gap in r²SCAN is usually too narrow, so it needn't be nearer the real one than the gap without."], "structure": {"cell": {"a": 4.198, "c": 9.432}, "sites": [["Ag", "2c", 0.5, 0, 0], ["Sr", "1a", 0, 0, 0.32], ["Sr", "1b", 0.5, 0.5, 0.6077], ["Te", "1a", 0, 0, 0.7892], ["S", "1b", 0.5, 0.5, 0.181], ["F", "2c", 0.5, 0, 0.4672]], "relaxed_in": "r²SCAN", "starting_structure": "a calculated one from the Open Quantum Materials Database"}, "values": {"electron_mass_mₑ": 0.35, "electron_masses_by_direction_mₑ": {"in the ab plane": 0.33, "along c": 0.42}, "electron_density_of_states_mass_mₑ": 0.34, "effective_density_of_conduction_states_at_300_K_per_cm3": 5e+18, "conduction_bottom_at": "Γ", "distance_to_the_next_conduction_band_eV": 1.91, "hole_mass_mₑ": 0.76, "hole_masses_by_direction_mₑ": {"in the ab plane": 0.51, "along c": "over 50"}, "hole_density_of_states_mass_mₑ": 6.0, "effective_density_of_valence_states_at_300_K_per_cm3": 3.7e+20, "valence_top_at": "Γ", "distance_to_the_next_valence_band_eV": 0.0}, "ground_state": {"method": "r²SCAN", "program": "dft", "energy_above_hull_meV_per_atom": 44, "magnetic_order": "none"}, "notes_on_the_results": {"notes": ["Holes, whose edge lies at Γ: 0.51 mₑ in the ab plane and 130 along c, with a harmonic mean of 0.76. Their density-of-states mass, with all bands and valleys, is 5.99 mₑ. Two bands meet at the edge, to within 5 meV."]}, "run_times": {"this_property": ["r²SCAN single point with band energies, 3 runs (8 atoms, 64 k-points): from 7 s (bands at 1 k-point) to 24 s (bands at 120 k-points) on 4 vCPUs (AMD EPYC), summing to 44 s.", "r²SCAN single point with band energies, 4 runs (8 atoms, 64 k-points): from 9 s (bands at 247 k-points) to 24 s (bands at 320 k-points) on 16 vCPUs (AMD EPYC), summing to 59 s.", "BoltzTraP2, band interpolation and Boltzmann transport (8 atoms, 3 bands, 634 irreducible k-points): 13 s on 4 vCPUs (AMD EPYC).", "Together these used 20 vCPU-minutes."]}}